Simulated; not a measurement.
{"formula": "Rh2PdSn", "space_group": "I4/mmm", "property": "relaxed structure and formation energy", "method": {"name": "r²SCAN", "program": "dft", "known_error": "On alloys and other crystals with few anions or none in our tests, it missed measured formation enthalpies by 0.05 eV per atom and volumes by 1.5% on average. Its competing phases and elements may have used any of our builds. Put on one zero, their energies agreed within 0.13 meV per atom in nine of ten, but about one magnetic run in fifty ended in another state."}, "notes": ["A learned potential took the relaxation's first steps, and DFT finished it. No distortion of lower symmetry was looked for, except any that an order of spins or orbitals brings, so the crystal may be unstable against one.", "The values with spin–orbit coupling rest on a further run, with no atom moved and the spins started along c. All the others leave it out.", "The hull is built from a list of measured and predicted phases of these elements, in the same method. Most of those were relaxed by a learned potential and then loosely by DFT, which in a few left the potential's cell as it was.", "In our tests the cohesive energies of 22 transition metals missed by 0.4 eV per atom on average, and a compound carries its elements' errors in proportion.", "The states at the Fermi level are averaged over about 0.1 eV.", "The formation energy is relative to fcc Rh, fcc Pd (ferromagnetic in r²SCAN, unlike the real metal; the moments lower that metal by about 10 meV per Pd atom) and grey Sn.", "Our list of phases has no other structure of this formula, so none was compared.", "r²SCAN puts grey tin, the reference for Sn, about 0.1 eV per atom too far below white tin, the metal (against the real difference in Mehl et al., arXiv:2010.07168). So a metal's formation energy can be about 0.1 eV too high for each Sn atom, as our fit to measured intermetallics also finds, with a wide scatter. That changes its energy above the hull only where elemental Sn is a competing phase."], "caution": "Some of these results are doubtful; see the notes after them.", "values": {"formation_energy_eV_per_atom": -0.291, "energy_above_hull_meV_per_atom": 68, "cohesive_energy_eV_per_atom": 4.85, "band_gap_eV": 0.0, "states_at_fermi_level_per_eV_per_atom": 1.19, "unenhanced_sommerfeld_coefficient_mJ_per_K2_per_mol_of_atoms": 2.79, "density_g_per_cm3": 11.6, "volume_Å3_per_atom": 15.42, "magnetic_order": "ferromagnetic", "kind_of_order_is_decided_in_this_method": false, "net_moment_μB_per_formula_unit": 0.67, "formation_energy_with_spin_orbit_eV_per_atom": -0.288, "band_gap_with_spin_orbit_eV": 0.0, "states_at_fermi_level_with_spin_orbit_per_eV_per_atom": 1.19, "dimensions_of_bonding": 3, "is_polar": false, "nearest_neighbours_Å": {"Rh–Pd": 2.75, "Rh–Sn": 2.75}, "neighbours": {"Rh": "4 Pd at 2.75 Å, 4 Sn at 2.75 Å and 4 Rh at 2.91 Å [cuboctahedron]", "Pd": "8 Rh at 2.75 Å and 4 Sn at 2.91 Å [cuboctahedron]", "Sn": "8 Rh at 2.75 Å and 4 Pd at 2.91 Å [cuboctahedron]"}, "lowest_mixture_of_other_formulas": [{"formula": "Rh3Sn", "space_group": "I4/mmm", "share_of_atoms": 0.667, "formation_energy_eV_per_atom": -0.289, "structure_is_from": "our own calculations"}, {"formula": "Pd3Sn", "space_group": "Pm-3m", "share_of_atoms": 0.333, "formation_energy_eV_per_atom": -0.5, "structure_is_from": "the Materials Project"}], "energy_above_that_mixture_meV_per_atom": 68}, "structure": {"cell": {"a": 4.118, "c": 7.277}, "sites": [["Rh", "4d", 0, 0.5, 0.25], ["Pd", "2a", 0, 0, 0], ["Sn", "2b", 0, 0, 0.5]], "relaxed_in": "r²SCAN", "before_relaxation": {"source": "a calculated one from the Alexandria database", "space_group": "I4/mmm", "cell": {"a": 4.159, "c": 7.333}, "sites": [["Rh", "4d", 0, 0.5, 0.25], ["Pd", "2a", 0, 0, 0], ["Sn", "2b", 0, 0, 0.5]]}}, "notes_on_the_results": {"notes": ["The magnetic order is undecided, since the lowest states are too close to rank with confidence. DFT often gives a metal weak moments that the real one lacks, so this one's may not be real."]}, "run_times": {"relaxation_and_ground_state": ["The learned potential PET-MAD, first guess at the structure, which DFT may not use (4 atoms): 10 s on 4 vCPUs (AMD EPYC).", "r²SCAN single point, 10 runs: from 7 s (4 atoms, 600 k-points, light settings) to 26 s (8 atoms, 300 k-points, spin-polarised, light settings) on 4 vCPUs, summing to 2.6 min.", "r²SCAN relaxation (4 atoms, 600 k-points, spin-polarised, 4 steps): 31 s on 4 vCPUs (Intel Xeon).", "r²SCAN relaxation, 2 runs (4 atoms, 3,456 k-points): 13 s (6 steps) and 16 s (spin-polarised, 4 steps) on 16 vCPUs (AMD EPYC).", "r²SCAN single point with band energies (4 atoms, 3,456 k-points, bands at 301 k-points, spin-polarised): 12 s on 16 vCPUs (AMD EPYC).", "r²SCAN single point with density of states (4 atoms, 14×14×14 k-mesh, spin-polarised): 11 s on 16 vCPUs (AMD EPYC).", "r²SCAN+SOC single point with density of states (4 atoms, 14×14×14 k-mesh): 27 s on 16 vCPUs (AMD EPYC).", "Together these used 34 vCPU-minutes."]}}